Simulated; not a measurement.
{"formula": "MgH2", "space_group": "P4_2/mnm", "property": "the band gap as a Kohn–Sham gap plus an explicit derivative discontinuity", "method": {"name": "the GLLB-SC potential, starting from the crystal as relaxed in r²SCAN", "program": "GPAW 26.7.0", "run_in": "GLLB-SC", "in_general": "Kuisma and colleagues' potential (2010) models exact exchange, and jumps when an electron is added. It runs self-consistently on the ground state's structure, in any antiferromagnetic order, without spin–orbit coupling. Against measured gaps (Tran and Blaha's list, 2017), at measured cells, ours err by 0.35 eV without bias for 29 common s–p semiconductors. They average 0.8 eV too high for 19 wide-gap insulators, and 0.9 too low for four copper(I) compounds. GPAW gives the levels and the discontinuity, and our own scripts find the band edges. Any check in JDFTx uses pseudopotentials from an atomic solver of our own, since it can't read GPAW's files."}, "values": {"band_gap_in_GLLB-SC_in_eV": 7.24, "excess_of_the_least_direct_gap_over_the_band_gap_in_GLLB-SC_in_eV": 0.82}, "structure": {"cell": {"a": 4.484, "c": 2.997}, "sites": [["Mg", "2a", 0, 0, 0], ["H", "4f", 0.3047, 0.3047, 0]], "relaxed_in": "r²SCAN", "starting_structure": "a measured one from the Crystallography Open Database"}, "notes_on_the_results": {"notes": ["Band gap in GLLB-SC, by GPAW, on the structure that r²SCAN gave: 7.24 eV, indirect, from a point near k = (0.14, 0.14, 0) to a point near k = (0.4, 0.4, 0.5). The least direct gap is 8.05 eV, at a point near k = (0.36, 0.36, 0.5). Here k is in the reciprocal axes of the conventional cell.", "The Kohn–Sham levels lie 4.92 eV apart, and the derivative discontinuity raises the empty ones by 2.31 eV.", "Band gap in r²SCAN itself, by our DFT code in the ground state: 4.38 eV, indirect, from a point near k = (0.14, 0.14, 0.04) to a point near k = (0.4, 0.4, 0.5)."]}, "run_times": {"this_calculation": ["GPAW, GLLB-SC ground state and band-edge search (6 atoms, 144 k-points): 21 s on 16 vCPUs (AMD EPYC)."]}}